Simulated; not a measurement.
{"formula": "La3SbP2", "space_group": "Immm", "property": "band gap", "method": {"name": "HSE06, without phonons or spin–orbit coupling, but for the values that name the coupling", "program": "dft", "known_error": "In our tests HSE06 closed several narrow gaps, of up to 0.3 eV, and an optical one of 0.75 eV. A zero can also be false where the real crystal has a lower symmetry."}, "structure": {"cell": {"a": 4.365, "b": 6.247, "c": 13.204}, "sites": [["La", "2a", 0, 0, 0], ["La", "4i", 0, 0, 0.3205], ["Sb", "2d", 0.5, 0, 0.5], ["P", "4j", 0.5, 0, 0.1648]], "relaxed_in": "r²SCAN+rVV10", "starting_structure": "a calculated one from the Alexandria database"}, "values": {"band_gap_eV": 0.0, "band_gap_with_spin_orbit_eV": 0.0}, "ground_state": {"method": "r²SCAN+rVV10", "program": "dft", "energy_above_hull_meV_per_atom": 45, "band_gap_eV": 0.0, "band_gap_with_spin_orbit_eV": 0.0, "magnetic_order": "none"}, "notes_on_the_results": {"notes": ["The valence and conduction bands overlap, by at least 0.28 eV.", "When HSE06 is made self-consistent with spin–orbit coupling, any gap is still under 0.05 eV."]}, "run_times": {"this_property": ["HSE06 single point with band energies (6 atoms, 72 k-points, bands at 6 k-points): 14 s on 16 vCPUs (AMD EPYC).", "HSE06+SOC single point (6 atoms, 72 k-points): 81 s on 16 vCPUs (AMD EPYC).", "Together these used 25 vCPU-minutes."]}}